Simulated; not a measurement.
{"formula": "Ag3Sn2Si3P6", "space_group": "I-43m", "property": "point defect", "of": {"defect": "C on P's site"}, "method": {"name": "HSE06 supercell at one k-point, with the atoms held where r²SCAN left them after a search in PBEsol, and corrected for its size", "program": "VASP 6.6.1, with our DFT code for the band gap and the permittivities, and pydefect 0.10.1 for the correction", "known_error": "Only two deep acceptors' levels were checked, which were 0.06 and 0.13 eV deeper than measured."}, "notes": ["Charges from +1 to −1 were calculated, in a supercell of 56 atoms whose images lie 10.4 Å apart. There, at one mean-value k-point, away from Γ, VASP relaxed eight defect structures with PBEsol, and then, with r²SCAN, the best at each charge that the defect held. A relaxation stops, often at its first step in the second functional, once it is predicted to gain under 4 meV more in the first or 8 meV in the second, and that gain is counted. One that runs out of steps may have up to 50 meV left. The size correction (after Kumagai and Oba) uses a static permittivity of 19.6, from our DFT code's perturbation theory with r²SCAN. That functional gives this crystal a direct gap of only 0.40 eV, so the permittivity is a rough one, from a coarse k-mesh that avoids the points of high symmetry.", "Only the nearest neighbours are listed, so longer bonds may be left out.", "A shallow level's depth isn't the hybrid's own, since the model takes its mass and permittivity from the study in r²SCAN."], "caution": "Some of these results are doubtful; see the notes after them.", "values": {"host_band_gap_eV": 0.51, "stable_charges": [0, -1], "transition_levels": [{"charges": "0/-1", "above_valence_band_eV": 0.02, "below_conduction_band_eV": 0.49, "kind": "shallow acceptor"}]}, "structure": {"cell": {"a": 10.407}, "sites": [["Ag", "12e", 0.1966, 0, 0], ["Sn", "8c", 0.2053, 0.2053, 0.2053], ["Si", "12d", 0.25, 0.5, 0], ["P", "24g", 0.1257, 0.1257, 0.6266]], "relaxed_in": "r²SCAN", "starting_structure": "a measured one from the Crystallography Open Database"}, "ground_state": {"method": "r²SCAN", "program": "our DFT code", "energy_above_hull_meV_per_atom": 0, "magnetic_order": "none"}, "notes_on_the_results": {"notes": ["VASP then ran HSE06 on two of the defect's structures and on the perfect cell, with the atoms held. Those are the states that were stable in r²SCAN or might become so, and the hybrid hasn't tested any other charge. The valence-band top is the perfect cell's highest level, moved by r²SCAN's step from its k-point to the true top, and the gap of 0.5 eV is HSE06's by our DFT code. These values leave out spin–orbit coupling, which hardly changes the ground state's gap.", "As the Fermi level rises through the gap, the defect's charge goes from 0 to −1. (0/−1) is shallow: no deeper state of its hole was found, and a hydrogen-like model with a calculated band mass of 0.67 free-electron masses binds it by roughly 0.024 eV. No positive state was found to be stable in the gap.", "Counting from the valence-band top, the study from r²SCAN's energies, in the same gap, has (0/−1) shallow, about 0.024 eV from the valence-band top by a hydrogen-like model.", "At a charge of −1, it has 2 Si at 1.85 Å, 1 Sn at 2.28 Å and 1 Ag at 2.50 Å, where P had 2 Si at 2.26 Å, 1 Ag at 2.61 Å and 1 Sn at 2.62 Å, and lies 0.3 Å off the site.", "In HSE06 some of the charge is in a band at a charge of 0, so that state is left out.", "These further numbers aren't settled. A state at a charge of 0 isn't counted, since some of the charge is in a band. If it is counted, then by HSE06's own states, at 0 and −1, (0/−1) lies 0.22 eV above the valence-band top. The energy of so spread a hole depends on the cell. At its one k-point, the perfect crystal's highest filled level lies 0.04 eV below the valence-band top, and the hole gains up to 0.12 eV by exchange with itself.", "The remaining notes are on the crystal's structure and ground state.", "In r²SCAN, a gap as narrow as this crystal's is often half the real one, or less."]}, "run_times": {"this_property": ["Our DFT code, r²SCAN single point (28 atoms, 3×3×3 k-mesh): 10 s on 4 vCPUs (Intel Xeon 6975P-C).", "Our DFT code, HSE06 single point with band energies (28 atoms, 3×3×3 k-mesh, bands at 2 k-points): 2.4 min on 16 vCPUs (AMD EPYC).", "Our DFT code, r²SCAN single point with band energies (28 atoms, 32 k-points, bands at 4 k-points): 20 s on 4 vCPUs (AMD EPYC 9R45).", "Our DFT code, r²SCAN DFPT permittivity and Born charges with their ground state (28 atoms, 3×3×3 k-mesh): 5.4 min on 16 vCPUs (AMD EPYC).", "Our DFT code, r²SCAN DFPT Γ-point phonons with their ground state (28 atoms, 3×3×3 k-mesh): 3.0 min on one H100 GPU.", "pydefect, finite-size charge corrections, 8 runs: 2 to 3 s each on 4 vCPUs, summing to 18 s.", "Its runs, timed or not, include those on the perfect crystal, and the semilocal search for the defect's structures."]}}